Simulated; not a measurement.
{"formula": "Ge", "space_group": "Fd-3m", "property": "surface energy and band edges", "of": {"face": "(1 1 0)", "termination": "half a plane of Ge, with Ge at 2.00 Å beneath it as cut"}, "method": {"name": "r²SCAN on a slab, with HSE06 for the band edges that are marked so", "program": "dft", "known_error": "In our tests on ten faces, ionisation energies were on average 0.4 eV off in HSE06 and 0.8 in r²SCAN, and up to 1.1 and 1.7 too low (MgO), and seven faces' affinities 0.3 and 0.4 eV off on average, and up to 0.9 and 1.2; the surface energy is untested."}, "notes": ["The band edges given are the crystal's own.", "Broken Ge–Ge bonds may be left dangling, and a face that rebonds can have a far lower energy and other band edges.", "The surface stress is rough: in our test on one face of a metal, it went from 0.8 to 1.9 N/m with the mesh and the thickness.", "The cut leaves half of one plane on each side, and a face that ends in a whole plane can have very different values. The measurements needn't be of this ending.", "The cut breaks 8.8 Ge–Ge (2.46 Å) bonds per nm², for the two new faces together.", "The slab is bare and stoichiometric. A learned potential (PET-OMat) chose its cut and starting positions, from which r²SCAN relaxed it, with its middle held. A reconstruction may have been missed."], "caution": "Some of these results are doubtful; see the notes after them.", "values": {"surface_energy_J_per_m2": 1.35, "ionisation_energy_eV": 4.87, "electron_affinity_eV": 4.5, "ionisation_energy_hse06_eV": 5.0, "electron_affinity_hse06_eV": 4.23, "work_function_eV": 5.0, "gap_at_face_eV": 0.0, "tensile_surface_stress_averaged_over_directions_N_per_m": 0.5, "outer_atoms_move_out_from_slab_middle_A": {"Ge": {"least": -0.68, "greatest": 0.15}}}, "measured": ["The measured ionisation energy is 4.8 eV, on the (111) face (quoted by Chen and Pasquarello, Physical Review B, 2014).", "A measured value depends on the face, and on how clean and flat the surface was.", "Measured on Ge (diamond, Fd-3m): electron affinity 4 eV (300 K).", "Measured on Ge (cubic, Fd-3m): electron affinity 4 eV.", "Measured on Ge (Fd-3m): electron affinity 4.13 eV (300 K).", "Measured on Ge (Fd-3m): ionisation energy 4.74 eV (single crystal, cleaved surface after annealing at 450 K, p-type sample, photoelectric threshold).", "Measured on Ge (Fd-3m): ionisation energy 4.8 eV (vacuum-cleaved surface).", "Measured on Ge (Fd-3m): surface energy 1.06 J/m² ({111} implied).", "Measured on Ge (diamond, Fd-3m): work function 5 eV.", "Measured on Ge (Fd-3m): work function 4.56 eV."], "structure": {"origin_choice": 2, "cell": {"a": 5.673}, "sites": [["Ge", "8a", 0.125, 0.125, 0.125]], "relaxed_in": "r²SCAN", "starting_structure": "a measured one from the Crystallography Open Database", "slab": {"atoms": 44, "thickness_A": 22.1, "surface_cell": {"a": 4.01, "b": 11.35, "gamma": 90.0}}}, "ground_state": {"method": "r²SCAN", "program": "dft", "energy_above_hull_meV_per_atom": 0, "magnetic_order": "none"}, "notes_on_the_results": {"notes": ["The face has states of its own at the Fermi level. Moments or a larger reconstruction could open a gap and lower the energy.", "In the slab's middle the Fermi level lies 0.1 eV under the crystal's gap. In a thick crystal, charge would pass between the face and the inside and bend the bands, so the ionisation energy and the affinity may be too low by about as much.", "HSE06 was run on a mesh that is coarse for a slab with no gap, so its band edges are less sure.", "Another cut of this face gives 1.21 J/m².", "The remaining notes are on the crystal's structure and ground state.", "In r²SCAN, a gap as narrow as this crystal's is often half the real one, or less."]}, "run_times": {"this_property": ["The learned potential PET-OMat, screening and relaxations of candidate slabs, 3 runs (at most 128 atoms): from 19 s (1 face) to 48 s (7 faces) on 16 vCPUs, summing to 1.7 min.", "r²SCAN relaxation in a fixed cell, 10 runs (cell with vacuum): from 9 s (10 atoms, 81 k-points, 3 steps) to 18 min (44 atoms, 36 k-points, 6 steps) on 16 vCPUs (AMD EPYC), summing to 37 min.", "r²SCAN relaxation in a fixed cell (10 atoms, 36 k-points, cell with vacuum, 3 steps): 19 s on 4 vCPUs (AMD EPYC).", "r²SCAN single point, 8 runs: from 14 s (14 atoms, 196 k-points, cell with vacuum) to 3.8 min (44 atoms, 70 k-points, cell with vacuum) on 16 vCPUs, summing to 8.8 min.", "r²SCAN single point, 8 runs: from 7 s (10 atoms, 25 k-points, cell with vacuum) to 2.5 min (32 atoms, 10 k-points, cell with vacuum) on 4 vCPUs (AMD EPYC), summing to 5.6 min.", "r²SCAN single point with band energies (32 atoms, 28 k-points, bands at 26 k-points, cell with vacuum): 3.1 min on 16 vCPUs (AMD EPYC).", "r²SCAN single point with band energies (2 atoms, 7×7×7 k-mesh, bands at 1 k-point): 1 s on 4 vCPUs (AMD EPYC).", "HSE06 single point with band energies (2 atoms, 7×7×7 k-mesh, bands at 3 k-points): 10 s on 16 vCPUs (Intel Xeon).", "HSE06 single point, 4 runs (cell with vacuum): from 32 s (10 atoms, 25 k-points) to 30 min (32 atoms, 10 k-points) on 16 vCPUs (AMD EPYC), summing to 45 min.", "Together these used 26 vCPU-hours.", "These runs were for 4 cuts of its faces together."]}}